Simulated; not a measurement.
{"formula": "MnBe2", "space_group": "P6_3/mmc", "property": "Bader charges", "method": {"name": "r²SCAN, with Bader's analysis of the density", "program": "our DFT code", "known_error": "In our tests on over 100 crystals, our DFT code's and VASP's mean charges of an element differed by 0.01 e in the median, and by about 0.3 e at most, in perchlorates, where our DFT code's match a calculation with all the electrons."}, "notes": ["A Bader charge is not an oxidation state: in a salt it's usually smaller, and in an alloy it also counts how the atoms share the space.", "Our own script averages the atoms' charges, and gives any maximum of the density on a bond between two like atoms of a non-metal or metalloid to those atoms.", "Electrons between the atoms, as in an electride, count as an atom's unless the density has a maximum there.", "The remaining notes are on the crystal's structure and ground state.", "r²SCAN can give a metal moments that are too large, or that the real one lacks, and can choose the wrong order.", "r²SCAN's large moments on Mn made several metals' volumes over 5% too large in our tests."], "caution": "Some of these results are doubtful; see the notes after them.", "structure": {"cell": {"a": 4.31, "c": 6.971}, "sites": [["Mn", "4f", "1/3", "2/3", 0.063], ["Be", "2a", 0, 0, 0], ["Be", "6h", 0.8316, 0.6632, 0.25]], "relaxed_in": "r²SCAN", "starting_structure": "a calculated one from the Materials Project"}, "values": {"mean_charges_e": {"Mn": -0.11, "Be": null}, "mean_basin_volumes_Å3": {"Mn": 13.1, "Be": 3.9}, "electrons_outside_the_atoms_per_formula_unit": null}, "ground_state": {"method": "r²SCAN", "program": "our DFT code", "energy_above_hull_meV_per_atom": 0, "magnetic_order": "antiferromagnetic"}, "notes_on_the_results": {"notes": ["The density has maxima away from the nuclei, whose 1.97 electrons per formula unit belong to no atom.", "Some are so faint that a small change of the density could remove them. Be has +1.04 e with them and about +0.75 without, so its charge is not settled.", "The basins leave out 25% of the cell, where the density is under 0.001 electrons per bohr³ or belongs to no atom.", "The remaining notes are on the crystal's structure and ground state.", "In its magnetic order, a distortion strains the crystal by up to 1.0% and shifts atoms by up to 0.01 Å, which is averaged out in the structure that is given."]}, "run_times": {"this_property": ["Our DFT code, r²SCAN single point with Bader charges (24 atoms, 400 k-points, spin-polarised): 65 s on 16 vCPUs (AMD EPYC)."]}}